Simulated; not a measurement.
{"formula": "Sc3AsO7", "space_group": "C222_1", "property": "orbital make-up of the electronic states", "method": {"name": "r²SCAN, with Löwdin's projections of the states", "program": "our DFT code", "known_error": "In our tests on 61 crystals, our DFT code and VASP agreed within 0.05 eV on a centre and 1 point on a share nine times in ten, but another choice of orbitals often changes a share by 10 to 60% of itself, and typically moves a centre by 0.1 eV, or by 0.3 for an early metal's d and 0.7 for a metal's p."}, "notes": ["Our DFT code projects the states on free atoms' orbitals, made orthogonal by Löwdin's method, and our own script averages over energy, so counts and shares are approximate.", "A shell's centre is the mean energy of the middle 80% of its filled states, over all its element's atoms, and its marks are the means around their 10% and 90% points. Its count includes its share of the bonds, so a formally empty shell has one too.", "What a shell has below the lowest energy that is counted, as in the 2s bands of N, O and F, is left out, so its count can be short.", "Energies are from the valence-band top, and states are counted down to −12 eV, or −17 for As 4s. A shell may have gaps between its marks, so its centre is a mean and needn't be a level. Weight in a distant band can pull a mark far out, and the centre too.", "The shares of the highest filled and the lowest empty state are means over any states that are degenerate with them. Those within 0.3 eV can differ, since a flatter band nearby can outweigh that state.", "The rest of the states lies in shells that aren't named, such as most elements' outer s, or in no orbital, as between the atoms. Most metals' empty p shells aren't projected on, so their neighbours' counts and shares take in part of that weight.", "The d shell of Sc is wide enough to take in part of the neighbours' states, so its weight in the filled states can be too high.", "The remaining notes are on the crystal's structure and ground state.", "The gap in r²SCAN is typically 20 to 30% too narrow, by our tests."], "values": {"filled_shells": {"Sc 3d": {"electrons_per_atom": 1.1, "centre_eV": -2.74, "lower_mark_eV": -5.0, "upper_mark_eV": -1.2}, "As 4s": {"electrons_per_atom": 0.6, "centre_eV": -9.49, "lower_mark_eV": -10.5, "upper_mark_eV": -6.0}, "As 4p": {"electrons_per_atom": 1.1, "centre_eV": -5.78, "lower_mark_eV": -8.2, "upper_mark_eV": -3.5}, "O 2p": {"electrons_per_atom": 5.0, "centre_eV": -2.56, "lower_mark_eV": -5.5, "upper_mark_eV": -0.8}}, "shares_within_0.3_eV_of_the_valence_band_top_percent": {"O 2p": 95, "Sc 3d": 3, "the rest": 2}, "shares_within_0.3_eV_of_the_conduction_band_bottom_percent": {"Sc 3d": 58, "O 2p": 18, "As 4s": 17, "As 4p": 1, "the rest": 6}, "shares_of_the_highest_filled_state_percent": {"O 2p": 97, "Sc 3d": 2, "the rest": 1}, "shares_of_the_lowest_empty_state_percent": {"Sc 3d": 47, "O 2p": 22, "As 4s": 21, "the rest": 10}}, "structure": {"cell": {"a": 6.989, "b": 9.729, "c": 6.885}, "sites": [["Sc", "4a", 0.0318, 0, 0], ["Sc", "8c", 0.2326, 0.268, 0.7546], ["As", "4a", 0.5018, 0, 0], ["O", "4b", 0, 0.1285, 0.25], ["O", "4b", 0, 0.5646, 0.25], ["O", "4b", 0, 0.8576, 0.25], ["O", "8c", 0.1806, 0.3718, 0.0362], ["O", "8c", 0.1964, 0.3775, 0.4708]], "relaxed_in": "r²SCAN", "starting_structure": "a calculated one from the Alexandria database"}, "ground_state": {"method": "r²SCAN", "program": "our DFT code", "energy_above_hull_meV_per_atom": 18, "magnetic_order": "none"}, "run_times": {"this_property": ["Our DFT code, r²SCAN single point with density of states (22 atoms, 100 k-points, 800-point k-mesh for the density of states): 59 s on 16 vCPUs (AMD EPYC)."]}}